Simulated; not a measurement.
{"formula": "Mg2Sn2As3P", "space_group": "C2", "property": "surface energy and band edges", "of": {"face": "(1 1 0)", "terminations": ["As, with Sn at 0.69 Å, As at 1.35 Å and Sn at 2.03 Å beneath it as cut", "Mg, with As at 0.61 Å beneath it as cut"]}, "method": {"name": "r²SCAN+rVV10 on a slab", "program": "dft"}, "notes": ["The cut breaks 7.6 Mg–As (2.60 to 2.61 Å) and 2.5 Sn–As (2.61 Å) bonds per nm², for the two new faces together.", "The slab's two sides differ, so its energy and stress are their means, and any pair of numbers is in the order of the terminations.", "The slab is bare and stoichiometric. A learned potential (PET-OMat) chose its cut.", "The values leave out spin–orbit coupling.", "The remaining notes are on the crystal's structure and ground state.", "The gap in r²SCAN+rVV10 is typically 20 to 30% too narrow, by our tests."], "caution": "Some of these results are doubtful; see the notes after them.", "structure": {"cell": {"a": 13.186, "b": 6.044, "c": 6.004, "beta": 116.86}, "sites": [["Mg", "4c", 0.121, 0, 0.8629], ["Sn", "4c", 0.1242, 0.5105, 0.3777], ["As", "2a", 0, 0.2578, 0], ["As", "4c", 0.2502, 0.2579, 0.7533], ["P", "2b", 0, 0.7493, 0.5]], "relaxed_in": "r²SCAN+rVV10", "starting_structure": "a calculated one from the Open Quantum Materials Database", "slab": {"atoms": 32, "thickness_A": 21.5, "surface_cell": {"a": 6.0, "b": 7.25, "gamma": 114.2}}}, "values": {"mean_surface_energy_J_per_m2": null, "ionisation_energy_eV": null, "electron_affinity_eV": null}, "ground_state": {"method": "r²SCAN+rVV10", "program": "dft", "energy_above_hull_meV_per_atom": 2, "magnetic_order": "none"}, "notes_on_the_results": {"notes": ["As cut, the slab has an electric field inside, from a polar cut or from charge that passes between its sides, and it wasn't relaxed. Another termination of this face needn't have one. Such a field tilts a slab's levels, and makes its energy depend on its thickness. So its figures are unreliable, and none is given as a value."], "on_the_method": {"known_error": "None applies, since it gives no value."}}, "run_times": {"this_property": ["The learned potential PET-OMat, first guess at the structure, which DFT may not use (8 atoms): 8 s on 4 vCPUs (Intel Xeon).", "The learned potential PET-OMat, screening and relaxations of candidate slabs, 4 runs (at most 128 atoms): from 46 s (1 face) to 2.6 min (15 faces) on 16 vCPUs, summing to 5.1 min.", "r²SCAN+rVV10 single point, 31 runs: from 7 s (16 atoms, 30 k-points) to 4.8 min (64 atoms, 40 k-points, cell with vacuum) on 16 vCPUs (Intel Xeon), summing to 44 min.", "r²SCAN+rVV10 single point, 8 runs: from 13 s (8 atoms, 63 k-points) to 2.2 min (48 atoms, 15 k-points, cell with vacuum) on 4 vCPUs (Intel Xeon), summing to 5.8 min.", "r²SCAN+rVV10 relaxation in a fixed cell (48 atoms, 6 k-points, cell with vacuum, 6 steps): 2.5 min on 4 vCPUs (Intel Xeon 6975P-C).", "r²SCAN+rVV10 relaxation in a fixed cell, 10 runs (cell with vacuum): from 57 s (24 atoms, 9 k-points, 10 steps) to 3.5 min (64 atoms, 8 k-points, 7 steps) on 16 vCPUs (Intel Xeon), summing to 16 min.", "r²SCAN+rVV10 single point with band energies, 4 runs (64 atoms, cell with vacuum): from 2.7 min (8 k-points, bands at 14 k-points) to 4.0 min (12 k-points, bands at 17 k-points) on 16 vCPUs (Intel Xeon), summing to 14 min.", "r²SCAN+rVV10 single point with band energies, 2 runs (8 atoms, bands at 1 k-point): 9 s (32 k-points) and 13 s (75 k-points) on 4 vCPUs (Intel Xeon).", "HSE06 single point with band energies (8 atoms, 75 k-points, bands at 3 k-points): 33 s on 16 vCPUs (AMD EPYC).", "HSE06 single point, 5 runs (cell with vacuum): from 1.7 min (48 atoms, 2 k-points) to 5.6 min (48 atoms, 6 k-points) on 16 vCPUs (Intel Xeon), summing to 18 min.", "Together these used 26 vCPU-hours.", "These runs were for 7 cuts of its faces together."]}}